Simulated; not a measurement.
{"formula": "Ca2NiSn2", "space_group": "C2/m", "property": "Mössbauer parameters", "of": {"nucleus": "119Sn"}, "method": {"name": "r²SCAN", "program": "dft", "known_error": "In our tests its isomer shifts missed 27 measured ones by 0.12 mm/s on average, and its splittings were typically a quarter off, and too large for tin(II)."}, "notes": ["The parameters are for atoms at rest. The splitting has the sign of eQVzz, for the excited nucleus's tabulated quadrupole moment Q of −132 mb (Stone, IAEA, INDC(NDS)-0833, 2021). A site's number counts its element's sites in the structure's order.", "The isomer shift is against CaSnO₃ or SnO₂, from the density at the nucleus by a straight line that is fitted to measured shifts. How well it ranks similar crystals hasn't been tested.", "Spin–orbit coupling is left out, which can move the gradients at and beside Sn. In our tests it moved some heavy elements' by next to nothing, and Bi's in Bi₂Se₃ by over half.", "Where the asymmetry is near 1, the signs and Vzz's axis say little."], "values": {"sites": {"Sn1": {"isomer_shift_mm_per_s": 1.92, "quadrupole_splitting_mm_per_s": -1.44, "Vzz_1e21_V_per_m2": 15.5, "asymmetry": 0.87, "Vzz_axis": "along a"}, "Sn2": {"isomer_shift_mm_per_s": 1.92, "quadrupole_splitting_mm_per_s": -1.19, "Vzz_1e21_V_per_m2": 14.3, "asymmetry": 0.13, "Vzz_axis": "along c"}}, "mean_isomer_shift_mm_per_s": 1.92}, "structure": {"cell": {"a": 11.145, "b": 4.545, "c": 10.997, "beta": 117.95}, "sites": [["Ca", "4i", 0.0015, 0, 0.3343], ["Ca", "4i", 0.186, 0, 0.1093], ["Ni", "4i", 0.279, 0, 0.6483], ["Sn", "4i", 0.3364, 0, 0.438], ["Sn", "4i", 0.4876, 0, 0.1278]], "relaxed_in": "r²SCAN", "starting_structure": "a calculated one from the Materials Cloud three-dimensional crystals database, as copied in the data set Massive Atomic Diversity"}, "ground_state": {"method": "r²SCAN", "program": "dft", "energy_above_hull_meV_per_atom": 0, "magnetic_order": "none"}, "notes_on_the_results": {"notes": ["By Löwdin's projections, Sn1's valence shell holds 1.48 s and 3.13 p electrons, of which the p orbital along the axis of Vzz holds 0.91 electrons, and the two across it 1.11 each on average; Sn2's valence shell holds 1.43 s and 3.32 p electrons, of which the p orbital along the axis of Vzz holds 0.92 electrons, and the two across it 1.20 each on average. These counts move charge from anions to cations, so they compare only between sites with like neighbours, and to about 0.03 electron. They can explain a change of tens of percent in a gradient, but no smaller one. In a few test crystals an s electron was worth about +3.6 mm/s of shift, and a p electron −0.4."]}, "run_times": {"this_property": ["r²SCAN single point with electric field gradients, 2 runs (10 atoms): 20 s (960 k-points) and 61 s (1,620 k-points) on 16 vCPUs (AMD EPYC).", "r²SCAN single point (10 atoms, 450 k-points): 27 s on 16 vCPUs (AMD EPYC).", "Together these used 29 vCPU-minutes."]}}